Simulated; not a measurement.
{"fragment": "Si(CH3)2", "formula": "SiC2H6", "face": "Ni(111)", "about": "Part of a network of reactions for the thermal atomic layer deposition of Ni on itself. The slab was cut from the crystal at rev-vdW-DF2's lattice (a = 3.497 Å), and is 6.1 Å thick, with its lowest 50% of atoms held. It's a magnet in rev-vdW-DF2, with up to 0.7 μB on an atom, and the learned potentials that proposed its structures take no spin. In rev-vdW-DF2's tests of this slab with Cl, CO and an adatom, a finer k-mesh than the energies' moved an energy of adsorption by up to 0.01 eV (0.8%), a wider cell (where the site was the same) by 0.007 eV (0.4%), and more held layers by 0.01 eV (0.6%), where the percentages are of those energies' mean size. r²SCAN+rVV10 makes the clean slab a stronger magnet than rev-vdW-DF2 does (0.81 μB an atom against 0.65), and can stand apart on it: counted from CH₄ and H₂, it puts a C atom 0.48 eV higher, against at most 0.13 on the pure metals without spin.", "method": "Plane-wave PAW DFT. rev-vdW-DF2 made the structures and vibrations, from starts that learned potentials proposed, and r²SCAN+rVV10, optB88-vdW and RPBE are single points on those structures. optB88-vdW is close kin to rev-vdW-DF2, so their agreement shows little, and RPBE has no dispersion, so it binds large fragments too weakly. A star marks what is adsorbed. Each fragment is alone in its cell on a clean face, where a film that grows is crowded and rough. Energies are electronic, with no zero-point energy unless they say so. The slab is Ni64, with its lowest 32 atoms held, in a cell of 0.85 nm² by 22.5 Å, with a dipole correction. Its k-mesh is 2×2 shifted for structures and 3×3 shifted for energies, which are extrapolated from a Gaussian smearing of 0.2 eV. Each energy had a search for lower electronic states. rev-vdW-DF2's also tested for a magnet, and the other methods have spin only where it found one. Free molecules and solids were relaxed in rev-vdW-DF2 too, in cells and meshes of their own, and each method has one cutoff for them and the slab. Atoms count as bonded within 1.22 times the sum of their covalent radii plus 0.1 Å, and hollows of different stacking aren't told apart. Wavenumbers are with the slab held still, so by the reduced mass the stretch of a bond to one of its atoms is too low, by up to about half where that atom is much the lighter.", "search": "The learned potential PET-MAD relaxed 112 starts, which were made by docking it at random sites. It then tried 64 changes to the lowest. Another learned potential relaxed 144 more starts. DFT relaxed 4 of the proposed structures.", "known_errors": ["Against 9 binding energies of H, O and small molecules on Ru, Rh and Ir, derived from measurements, the mean absolute error was 0.33 eV (29% of the mean size) in rev-vdW-DF2, 0.49 (43%) in r²SCAN+rVV10, 0.33 (29%) in optB88-vdW and 0.29 (25%) in RPBE. In rev-vdW-DF2, all of them were too strong. RPBE's error is mostly that of NH₃ and two alkanes, which it binds too weakly or not at all. In rev-vdW-DF2, 7 differences between them of over 0.2 eV (0.61 on average) were 25% off, and 100% had the right sign. So rev-vdW-DF2 missed our pass mark (0.2 eV and 25%, with differences under 50% off and 85% right in sign). Trends between faces are barely tested. No measured case had a halogen, a precursor or a large ligand, or was on Mo or a compound.", "A random 75 early fragments were searched again, about three times as hard and from another seed. In rev-vdW-DF2 that found a state over 0.1 eV lower (3% of a mean formation energy) in 6 of them, by at most 0.8 eV. The larger ones among them had had about 50 to 65 starts on PET-MAD, where later ones have 112."], "formation_energy_eV": {"reaction": "2 CH4(g) + SiH4(g) → Si(CH3)2* + 3 H2(g)", "rev-vdW-DF2": -0.77, "r²SCAN+rVV10": -0.72, "optB88-vdW": -0.74, "RPBE": 0.19, "range": "0.96 eV, 159% of their mean size (0.05 eV without RPBE)", "signs": "differ, but only by RPBE's"}, "in_rev-vdW-DF2": {"bonded": "Si to 3 Ni", "bonds_to_the_slab_Å": {"Si5–Ni(s)": [2.24, 2.24, 2.81]}, "own_bonds_Å": {"C1–H2": 1.1, "C1–H3": 1.1, "C1–H4": 1.1, "C1–Si5": 1.89, "Si5–C6": 1.89, "C6–H7": 1.1, "C6–H8": 1.1, "C6–H9": 1.1}, "bader_charge_e": 0.48, "bader_charges_e": {"C1": -0.71, "H2": 0.02, "H3": 0.02, "H4": 0.02, "Si5": 1.78, "C6": -0.71, "H7": 0.02, "H8": 0.02, "H9": 0.02}, "work_function_eV": {"clean": 5.33, "with_it": 4.64}, "d_band_centre_of_the_bonded_atoms_when_clean_eV": -1.46, "moment_of_the_cell_μB": {"clean": 41.45, "with_it": 40.31}, "largest_move_of_a_slab_atom_Å": 0.05, "wavenumbers_cm-1": "33 76 98 123 127 152 192 211 300 640 646 674 711 715 836 1208 1220 1371 1375 1385 1393 2910 2912 2990 2990 2994 2994", "poses_and_their_eV_above_it_on_the_structures_mesh": [["Si to 3 Ni", 0.0], ["Si to 4 Ni", 0.0]], "structure_Å": "C1 0.00 0.00 3.06; H2 0.40 0.80 3.71; H3 0.84 -0.48 2.54; H4 -0.49 -0.75 3.71; Si5 -1.30 0.75 1.90; C6 -2.58 1.49 3.08; H7 -2.98 0.68 3.72; H8 -3.42 1.97 2.57; H9 -2.08 2.23 3.72; Ni(s) 0.51 -0.30 0.01; Ni(s) -0.71 1.86 0.04; Ni(s) -1.97 -0.32 0.04"}, "run_times": ["a search for a fragment's poses with the learned potential PET-MAD (73 atoms): 355 s on 16 vCPUs (Intel Xeon).", "relaxations with a learned potential, and not DFT (73 atoms): 31 s on one shared H100.", "rev-vdW-DF2 relaxation of a slab, 5 runs (64 to 73 atoms): 78 to 480 s each on 16 vCPUs (AMD EPYC, Intel Xeon).", "rev-vdW-DF2 single point on a slab, with a search for lower electronic states, 3 runs (64 to 73 atoms): 145 to 303 s each on 16 vCPUs (AMD EPYC, Intel Xeon).", "r²SCAN+rVV10 single point on a slab, with a search for lower electronic states, 2 runs (64 to 73 atoms): 550 to 572 s each on 16 vCPUs (Intel Xeon).", "optB88-vdW single point on a slab, with a search for lower electronic states, 2 runs (64 to 73 atoms): 158 to 203 s each on 16 vCPUs (AMD EPYC).", "RPBE single point on a slab, with a search for lower electronic states, 2 runs (64 to 73 atoms): 141 to 316 s each on 16 vCPUs (AMD EPYC, Intel Xeon).", "rev-vdW-DF2 force constants of an adsorbate by finite differences in the DFT code, 2 runs (73 atoms): 747 to 853 s each on 16 vCPUs (AMD EPYC)."]}